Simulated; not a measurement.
{"formula": "InNbO4", "space_group": "C2/m", "property": "refractive index and optical absorption", "method": {"name": "r²SCAN by independent particles, moved to HSE06's gap, without excitons, local fields, phonons or spin–orbit coupling", "program": "dft", "known_error": "In our tests on 54 crystals with direct gaps over 1.2 eV, it missed the refractive index measured below the gap by 3% on average, while Abbe numbers were about a quarter too high, and absorption near the edge was often only half the measured."}, "notes": ["The onsets share the error of HSE06's gap. In our tests on 35 oxides of early transition metals to which it gave over 4 eV, HSE06's gap was always wider than the measured one, mostly an edge of absorption, by 1.0 eV on average.", "Coordinates of k are in the reciprocal axes of the conventional cell.", "The remaining notes are on the crystal's structure and ground state.", "In a wide-gap oxide of Ti, V, Nb, Ta, Mo or W, the gap in r²SCAN is typically 0 to 15% below the measured edge of absorption, by our tests."], "caution": "The crystal's structure or ground state is in some doubt; see the notes after the results.", "values": {"refractive_index_at_long_wavelengths": 1.99, "electronic_permittivity": 3.96, "refractive_index_at_589_nm": 2.04, "refractive_index_at_589_nm_by_polarisation": {"at 26° from a": 1.99, "at 43° from c": 2.06, "along b": 2.06}, "birefringence_at_long_wavelengths": 0.065, "birefringence_at_589_nm": 0.07, "abbe_number": 31, "onset_of_direct_absorption_at_1_per_μm_eV": 5.45, "onset_above_band_gap_eV": 0.39, "onset_of_direct_absorption_at_10_per_μm_eV": 5.62, "direct_absorption_at_589_nm_per_μm": 0, "efficiency_of_an_ideal_solar_cell_0.5_μm_thick_by_direct_absorption_percent": 0.0}, "structure": {"cell": {"a": 13.252, "b": 3.89, "c": 6.967, "beta": 107.35}, "sites": [["In", "4i", 0.1942, 0, 0.2986], ["Nb", "4i", 0.0985, 0, 0.7177], ["O", "4i", 0.0502, 0, 0.3695], ["O", "4i", 0.1312, 0, 0.9877], ["O", "4i", 0.2468, 0, 0.6472], ["O", "4i", 0.3731, 0, 0.3051]], "relaxed_in": "r²SCAN", "starting_structure": "a calculated one from the Open Quantum Materials Database"}, "ground_state": {"method": "r²SCAN", "program": "dft", "energy_above_hull_meV_per_atom": 45, "magnetic_order": "none"}, "notes_on_the_results": {"notes": ["Every transition is moved up by 1.08 eV, which makes the least direct gap 5.38 eV, as in HSE06. The band gap in HSE06 is 5.06 eV, and without phonons nothing is absorbed between the two.", "The transition across r²SCAN's least direct gap, at a point near k = (1, 0.34, −0.5), is weak: its Kane energy 2|p|²/m is 0.03 eV, as a mean over polarisations. The first transition at that point whose mean Kane energy is 1 eV or more lies 0.33 eV higher.", "Some polarisation reaches 1 per μm at 5.43 eV, and at 5.60 eV all of them do, a spread of 0.16 eV. The first polarisation lies along b and the last at 35° from c, 90° apart.", "Up to 12 eV, the mean ε₂, smoothed, has peaks of 6.5 at 6.3 eV and 4.2 at 9.4 eV.", "The remaining notes are on the crystal's structure and ground state.", "The crystal lies 45 meV per atom above another structure of this formula, a measured one (COD 1524100) in space group P2/c."]}, "run_times": {"this_property": ["HSE06 single point with band energies (12 atoms, 36 k-points, bands at 5 k-points): 13 s on 16 vCPUs (AMD EPYC).", "r²SCAN single point with independent-particle optics, 2 runs (12 atoms, 108 k-points): 18 s (1 k-point for the optics, 32 empty bands) and 4.3 min (47 empty bands) on 4 vCPUs (AMD EPYC).", "Together these used 22 vCPU-minutes."]}}